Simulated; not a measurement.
{"formula": "Y2Ir2Cu", "space_group": "Immm", "property": "phonon-limited electrical resistivity", "method": {"name": "Harmonic phonons and their coupling to the electrons by linear response in PBEsol, with spin–orbit coupling, and then the Boltzmann equation, whose result our own script scales to the converged plasma energy", "program": "dft", "known_error": "In our tests on 16 heavy metals it gave 0.6 to 1.3 times the measured resistivities, and typically 0.85 times."}, "notes": ["The mesh of phonons stands for a supercell 12 Å wide. The electrons' smearing of 0.4 eV, with which the phonons were calculated, can hide a weak charge-density wave. For the sums over the Fermi surface, the phonons and their coupling were interpolated onto a much denser mesh.", "The resistivity that is given without an axis is the inverse of the conductivity's mean over directions, the mean free path is a mean too, and the plasma energy a root mean square.", "In our tests on 19 superconductors, which were without spin–orbit coupling, λ in PBEsol missed the value inferred from experiment by a factor of 1.4 on average.", "It's in PBEsol since we don't run r²SCAN's linear response with spin–orbit coupling."], "caution": "Some of these results are doubtful; see the notes after them.", "structure": {"cell": {"a": 4.189, "b": 5.681, "c": 8.195}, "sites": [["Y", "4i", 0, 0, 0.2944], ["Ir", "4g", 0, 0.2707, 0], ["Cu", "2b", 0, 0.5, 0.5]], "relaxed_in": "r²SCAN", "starting_structure": "a calculated one from the Alexandria database"}, "values": {"resistivity_300K_microohm_cm": 46, "resistivity_by_axis_300K_microohm_cm": {"a": 46, "b": 48, "c": 44}, "resistivity_rise_300K_percent_per_K": 0.35, "resistivity_77K_microohm_cm": 9.0, "resistivity_of_8nm_wire_along_best_of_three_axes_300K_microohm_cm": 60, "current_weighted_mean_free_path_300K_nm": 3.9, "drude_lifetime_300K_fs": 8.6, "electronic_thermal_conductivity_by_wiedemann_franz_300K_W_per_m_K": 16, "plasma_energy_eV": 3.5, "plasma_energy_by_axis_eV": {"a": 3.5, "b": 3.5, "c": 3.5}, "root_mean_square_fermi_speed_1e6_m_per_s": 0.35, "states_of_both_spins_at_fermi_level_per_eV_per_atom": 0.72, "electron_phonon_coupling_lambda": 0.52, "transport_electron_phonon_coupling": 0.51, "phonon_energy_below_which_half_of_the_transport_coupling_lies_meV": 11, "phonon_energy_below_which_half_of_the_resistivity_at_77K_lies_meV": 11}, "ground_state": {"method": "r²SCAN", "program": "dft", "energy_above_hull_meV_per_atom": 0, "magnetic_order": "none"}, "notes_on_the_results": {"notes": ["The values aren't for the structure given, but for the one to which it relaxes again in PBEsol without spin–orbit coupling, where its volume is 2.4% smaller.", "The density of states is averaged over much less than 0.1 eV, and a mean over that range differs from it.", "In μΩ cm, the resistivity is 1207 times the transport coupling, λ_tr, over the square of the plasma energy in eV, times 0.98 for how fully 300 K excites the phonons, and times 0.95 for the rest: the current favours the states that scatter least, and the bands change within kT of the Fermi level. The rise with temperature and the value at 77 K are by Ziman's formula, which at 77 K lay 10 to 80% above the full Boltzmann equation in our tests.", "The wire is a square one along b, the best of three directions at right angles, whose walls scatter every electron diffusely. Wires in other directions may differ: in our two tests on cubic metals, they gave up to 7% more in NiAl, and about twice as much in ReO₃.", "The mean free path isn't scaled to the converged plasma energy, and its convergence with the mesh for the Fermi surface wasn't checked. With an eighth of the points on the mesh for the Fermi surface, the resistivity comes out within 1%, and the wire's differs by under 1%. The full mesh's density of states is within 3% of the converged one. The phonons' own mesh wasn't refined. At q = (0, 0.5, 0.5) and q = (0.5, 0, 0.5) in the reciprocal axes of the cell that is given, where a distortion would double the primitive cell, the phonons are merely interpolated, so an instability there could be missed."]}, "run_times": {"this_property": ["PBEsol single point, 2 runs (5 atoms): 9 s (96 k-points) and 18 s (864 k-points) on 4 vCPUs (Intel Xeon).", "PBEsol relaxation (5 atoms, 576 k-points, 6 steps): 23 s on 4 vCPUs (Intel Xeon).", "PBEsol+SOC DFPT electron–phonon coupling with its ground state, Boltzmann resistivity and Eliashberg equations (5 atoms, 432 k-points, 16-point q-mesh, 8,192-point fine k- and q-mesh): 6.0 h on 60 vCPUs (Intel Xeon).", "Together these used 359 vCPU-hours."]}}